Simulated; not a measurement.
{"formula": "Ca2AsH", "space_group": "P4/nmm", "property": "refractive index and optical absorption", "method": {"name": "r²SCAN by independent particles, moved to HSE06's gap, without excitons, local fields, phonons or spin–orbit coupling", "program": "dft", "known_error": "In our tests on 54 crystals with direct gaps over 1.2 eV, it missed the refractive index measured below the gap by 3% on average, while Abbe numbers were about a quarter too high, and absorption near the edge was often only half the measured."}, "notes": ["The onsets share the error of HSE06's gap. In our tests on 150 semiconductors to which it gave 1 to 4 eV, HSE06 missed the measured gap by 0.3 eV on average, and was up to about 1 eV too narrow in ionic ones.", "The remaining notes are on the crystal's structure and ground state.", "The gap in r²SCAN is typically 20 to 30% too narrow, by our tests."], "values": {"refractive_index_at_long_wavelengths": 2.72, "electronic_permittivity": 7.39, "refractive_index_at_589_nm": 3.14, "refractive_index_at_589_nm_by_polarisation": {"across c": 3.18, "along c": 3.06}, "birefringence_at_long_wavelengths": 0.0, "birefringence_at_589_nm": 0.117, "abbe_number": null, "onset_of_direct_absorption_at_1_per_μm_eV": 2.27, "onset_above_band_gap_eV": 0.79, "onset_of_direct_absorption_at_10_per_μm_eV": 2.83, "direct_absorption_at_589_nm_per_μm": 0, "efficiency_of_an_ideal_solar_cell_0.5_μm_thick_by_direct_absorption_percent": 10.2}, "structure": {"origin_choice": 2, "cell": {"a": 4.401, "c": 8.214}, "sites": [["Ca", "2a", 0.75, 0.25, 0], ["Ca", "2c", 0.25, 0.25, 0.359], ["As", "2c", 0.25, 0.25, 0.7239], ["H", "2c", 0.25, 0.25, 0.0885]], "relaxed_in": "r²SCAN", "starting_structure": "a calculated one from the Alexandria database"}, "ground_state": {"method": "r²SCAN", "program": "dft", "energy_above_hull_meV_per_atom": 21, "magnetic_order": "none"}, "notes_on_the_results": {"notes": ["Every transition is moved up by 0.33 eV, which makes the least direct gap 2.21 eV, as in HSE06. The band gap in HSE06 is 1.48 eV, and without phonons nothing is absorbed between the two.", "The transition across r²SCAN's least direct gap, at Z, is forbidden or nearly so: its Kane energy 2|p|²/m is under 0.01 eV. The first transition at that point whose mean Kane energy is 1 eV or more lies 0.78 eV higher.", "Some polarisation reaches 1 per μm at 2.26 eV, and at 2.61 eV all of them do, a spread of 0.36 eV. By axis, it is first reached at 2.26 eV across c and 2.61 eV along c.", "Up to 9 eV, the mean ε₂, smoothed by 0.1 eV, has a peak of 15 at 3.9 eV.", "The mean index rises by 0.3696 from 656 to 486 nm, for an Abbe number of 5.8, which doesn't count, since the crystal absorbs at or near those wavelengths.", "Sunlight (AM1.5G) offers 29.8 mA/cm² above the band gap of 1.48 eV, of which a film 500 nm thick on a mirror, with no reflection at its front, absorbs 9.6 by direct transitions. With only the radiative loss of a perfect absorber with that gap, a film's efficiency would be 10.2%. With so indirect a gap a real film also absorbs with a phonon's help, as silicon does, and could be far more efficient.", "The remaining notes are on the crystal's structure and ground state.", "The crystal lies 21 meV per atom above another structure of this formula, one built by analogy with a form of Ti₂AsH, in space group Cmcm."]}, "run_times": {"this_property": ["HSE06 single point with band energies (8 atoms, 108 k-points, bands at 3 k-points): 18 s on 16 vCPUs (Intel Xeon).", "r²SCAN single point with independent-particle optics (8 atoms, 100 k-points, 50-point k-mesh for the optics, 88 bands, k·p interpolation between the k-points): 30 s on 4 vCPUs (AMD EPYC).", "r²SCAN single point with independent-particle optics (8 atoms, 100 k-points, 1 k-point for the optics, 34 empty bands): 7 s on 4 vCPUs (AMD EPYC).", "Together these used 7.3 vCPU-minutes."]}}